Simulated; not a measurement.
{"material": "amorphous SiO₂/largely crystalline HfO₂ with an oxide layer of 75% Ta and 25% Pr", "family": "dipole layers between amorphous silica and largely crystalline hafnia", "design": {"dopant": "Pr", "codopant": "Ta", "share": 75}, "added_cations_1e14_per_cm2": {"Pr": 1.81, "Ta": 5.44}, "method": "Learned potentials made this structure. NEP89 quenched the two films, and PET-MAD relaxed them, and then, with every mass set to 25 u, melted the middle of the stack at 5000 K, held it at 3200 K for 4.5 ps, cooled it to 1400 K in 9 ps and then to 100 K, and relaxed it. r²SCAN in our DFT code at 500 eV (PAW, Γ point, dipole correction) then relaxed it for up to 12 steps, towards 0.12 eV/Å. Atoms tagged 0 stayed where the potentials put them, and those tagged 2 moved as one body. The undoped stacks' and crystalline oxides' values were calculated beforehand in our DFT code, with the same PAW files. A threshold shift is the vacuum step of a blank, which is the same stack with a layer of HfO₂, less this stack's. The learned potential is poor for open 4f shells, so it melted La in place of Pr, and only the DFT relaxation tells the two apart. There Pr is trivalent, with its 4f electrons held in the core, so their levels are left out of the gap.", "check_against_measurements": "This method missed its check: for six elements, differences between mean shifts were 0.32 V off, where 0.25 was allowed and predicting no change gives 0.44. That supports a large change's direction, and not its size. The other quantities are unchecked. No measured shift was compared for Pr.", "limits": "There is no silicon channel, gate metal or fixed charge, and the layer was put at the interface by hand. The potentials have no explicit long-range electrostatics. PET-MAD's energies favour large dipoles more than r²SCAN's do, so it probably exaggerates differences between layers. The slab's free faces can set its gap. The melt's height is fixed by an assumed volume for each oxide, which the added thickness mostly repeats.", "note": "This is one small glass. Its step scatters from glass to glass by 0.6 to 1.2 V, depending on the layer, so only the mean of many is a prediction. A state's shares are as our DFT code divides it among the atoms, and another division would give other shares.", "caution": "Some of these results are doubtful; see the notes after them.", "zero_of_the_shifts": "The blank only adds HfO₂ to HfO₂, which should shift nothing, yet its vacuum step lies 0.26 ± 0.05 V from that of the stack with no layer, for an unknown cause. So the zero of these shifts is unsure by about that much, and those from the blank were mostly more negative than the measured ones. This layer's mean shift is negative from the blank and positive from the stack with no layer, so the calculation doesn't show which way it moves a threshold.", "threshold_shift_of_all_cells_V": {"mean": -0.26, "standard_error": 0.074, "cells": 127, "mean_from_the_stack_with_no_layer": 0.009}, "r2SCAN": {"vacuum_step_hafnia_less_silica_eV": -2.554, "slab_gap_eV": 2.909, "highest_filled_state_shares": {"O": 0.95, "Si": 0.04, "Hf": 0.0, "Ta": 0.0, "Pr": 0.01}, "lowest_empty_state_shares": {"O": 0.36, "Si": 0.01, "Hf": 0.05, "Ta": 0.55, "Pr": 0.03}, "threshold_shift_V": 0.858, "largest_force_left_eV_per_angstrom": 0.115, "dopants": {"Pr": {"effective_coordination_number": 5.55, "oxygen_bond_angstrom": 2.397, "share_of_its_oxygens_on_Si": 0.33, "share_of_its_oxygens_on_Hf": 0.42}, "Ta": {"effective_coordination_number": 5.07, "oxygen_bond_angstrom": 1.951, "share_of_its_oxygens_on_Si": 0.29, "share_of_its_oxygens_on_Hf": 0.57}}, "Si_O_Si_bridges": 42, "oxygens_on_one_Si": 12, "O_O_bonds": 0}, "structure_from_the_learned_potentials": {"cell_angstrom": [10.5, 10.5, 30.0], "elements": "O O O O O Si Si O O O O O O O Si O O Si O O O Si Si Si Si O O Si O O O Si O Si O O O O O O O Si O O O Si O Si O O Si Si O O Si O Si O O Si Si O O O Si O Si O O Si O Si O O O O Hf Hf O Hf Hf O O O O O O O O Hf O O Hf Hf O Hf O Hf Hf O O O Hf O Hf Hf O Hf O Hf O O O O Hf O Hf Hf O Hf O Hf O Hf O O O O O O O O O O O O O O O Hf Hf Hf O O O O O O O O Ta O O Ta Ta O O Ta O O O O Pr O O Ta Ta Pr O O", "tags": "00010000110000011110000101110100111110010010011010111110110100111001111021121221221111122221212221111121122211212212122211121112221211222121211211111111111111111111111111", "positions_angstrom": [[8.595, 2.858, 5.47], [7.49, 2.323, 7.781], [4.572, 2.184, 8.065], [5.612, 6.062, 11.37], [8.938, 7.068, 8.722], [7.246, 3.088, 6.372], [4.482, 1.883, 6.476], [7.182, 4.684, 6.654], [7.966, 3.484, 12.28], [4.681, 0.05, 9.803], [0.291, 10.341, 8.135], [3.583, 8.041, 6.019], [9.866, 8.601, 6.429], [5.073, 6.066, 6.583], [10.054, 2.414, 6.073], [10.357, 4.722, 11.993], [9.982, 2.566, 17.123], [4.487, 1.679, 9.664], [3.008, 1.885, 10.481], [5.875, 2.416, 5.792], [7.478, 7.368, 6.62], [3.532, 6.531, 6.623], [8.811, 2.454, 8.703], [5.164, 6.318, 9.87], [6.568, 6.095, 7.157], [9.046, 3.603, 9.802], [2.856, 8.894, 10.95], [2.435, 1.506, 11.957], [2.935, 6.519, 8.143], [3.862, 5.192, 9.812], [10.207, 0.818, 5.735], [3.209, 9.513, 6.606], [0.282, 3.427, 14.692], [0.012, 10.057, 11.951], [0.985, 9.061, 12.785], [3.481, 8.563, 13.604], [8.9, 1.104, 9.591], [2.65, 5.409, 5.809], [6.499, 6.269, 8.778], [5.568, 2.479, 10.496], [4.184, 0.282, 6.231], [2.167, 3.931, 6.35], [1.143, 5.56, 10.016], [8.343, 9.506, 8.248], [10.048, 2.59, 7.683], [8.7, 7.08, 10.37], [2.306, 2.862, 12.899], [9.527, 10.202, 9.145], [8.164, 5.661, 10.872], [0.786, 3.398, 5.647], [1.852, 3.081, 14.435], [2.365, 8.301, 12.397], [10.235, 9.572, 10.431], [4.797, 7.88, 9.629], [0.664, 6.039, 11.482], [2.064, 4.099, 7.984], [3.854, 9.166, 9.66], [1.923, 6.7, 12.299], [1.741, 9.798, 6.011], [8.908, 4.268, 11.286], [8.673, 8.107, 7.453], [3.147, 9.31, 8.209], [10.115, 7.212, 11.183], [7.882, 8.065, 13.866], [7.765, 9.004, 12.522], [3.262, 2.797, 5.945], [2.335, 5.307, 9.055], [7.794, 8.262, 11.067], [6.262, 9.705, 12.681], [9.53, 3.283, 15.689], [9.012, 10.076, 12.603], [0.245, 10.005, 6.545], [3.906, 2.756, 24.463], [10.247, 8.082, 18.825], [9.916, 5.295, 18.357], [1.464, 2.755, 24.523], [8.592, 0.779, 16.96], [2.614, 4.505, 24.098], [9.114, 8.004, 22.509], [1.025, 9.674, 19.057], [0.025, 6.254, 22.999], [9.154, 9.76, 24.459], [5.112, 6.395, 20.629], [4.923, 2.776, 20.654], [8.344, 2.232, 15.239], [2.321, 8.033, 18.74], [2.799, 4.28, 15.028], [9.154, 2.759, 24.462], [6.712, 2.757, 24.516], [2.612, 1.004, 24.097], [6.393, 1.007, 22.698], [2.332, 2.65, 20.85], [7.86, 4.506, 24.09], [0.666, 2.794, 18.928], [1.464, 9.753, 24.522], [0.027, 2.756, 22.993], [9.116, 1.013, 22.505], [8.847, 0.805, 20.456], [3.43, 1.06, 20.468], [7.714, 6.79, 19.245], [8.747, 4.662, 15.952], [1.515, 4.456, 19.486], [2.613, 8.003, 24.099], [1.863, 1.119, 18.905], [5.77, 6.24, 18.659], [5.275, 6.257, 22.989], [6.389, 4.507, 22.699], [7.86, 8.006, 24.091], [6.892, 4.538, 18.218], [6.156, 10.026, 19.144], [3.866, 1.007, 22.511], [8.792, 9.97, 15.546], [6.713, 6.257, 24.514], [3.906, 9.759, 24.468], [8.976, 7.879, 20.383], [3.864, 8.011, 22.512], [1.012, 6.392, 19.162], [7.863, 1.007, 24.088], [1.142, 1.006, 22.707], [0.028, 9.754, 22.992], [4.522, 6.083, 16.882], [3.278, 4.399, 20.552], [4.748, 2.906, 16.681], [5.276, 2.756, 22.99], [2.338, 3.012, 17.499], [1.938, 5.854, 17.237], [10.039, 2.447, 20.535], [1.14, 4.507, 22.712], [1.466, 6.254, 24.53], [3.909, 6.257, 24.466], [10.241, 9.75, 20.842], [6.714, 9.757, 24.517], [10.342, 6.468, 20.871], [4.966, 9.836, 20.835], [9.111, 4.512, 22.506], [3.862, 4.51, 22.509], [9.154, 6.256, 24.47], [7.673, 9.512, 20.339], [1.141, 8.001, 22.71], [3.679, 8.048, 20.392], [5.275, 9.757, 22.993], [5.78, 2.85, 18.669], [5.741, 8.886, 15.189], [6.391, 8.008, 22.7], [4.483, 0.964, 18.594], [2.144, 1.726, 15.302], [2.431, 9.754, 20.563], [0.9, 0.934, 11.908], [1.932, 10.016, 17.101], [9.156, 7.349, 16.372], [2.938, 1.128, 16.924], [7.074, 1.411, 19.623], [4.312, 4.489, 18.774], [7.636, 8.451, 15.74], [3.261, 4.644, 16.839], [3.528, 0.563, 12.768], [4.975, 8.283, 18.68], [4.835, 10.091, 13.856], [7.261, 9.703, 17.473], [6.107, 4.179, 14.603], [2.552, 6.356, 20.61], [6.81, 6.998, 16.9], [3.6, 8.219, 16.528], [4.083, 0.066, 15.828], [5.682, 1.382, 14.192], [6.296, 2.613, 15.412], [8.478, 5.899, 17.367], [5.754, 3.986, 12.13], [9.757, 0.44, 18.603], [6.916, 1.895, 17.205]]}, "structure_after_r2SCAN": {"cell_angstrom": [10.5, 10.5, 30.0], "elements": "O O O O O Si Si O O O O O O O Si O O Si O O O Si Si Si Si O O Si O O O Si O Si O O O O O O O Si O O O Si O Si O O Si Si O O Si O Si O O Si Si O O O Si O Si O O Si O Si O O O O Hf Hf O Hf Hf O O O O O O O O Hf O O Hf Hf O Hf O Hf Hf O O O Hf O Hf Hf O Hf O Hf O O O O Hf O Hf Hf O Hf O Hf O Hf O O O O O O O O O O O O O O O Hf Hf Hf O O O O O O O O Ta O O Ta Ta O O Ta O O O O Pr O O Ta Ta Pr O O", "tags": "00010000110000011110000101110100111110010010011010111110110100111001111021121221221111122221212221111121122211212212122211121112221211222121211211111111111111111111111111", "positions_angstrom": [[8.595, 2.858, 5.47], [7.49, 2.323, 7.781], [4.572, 2.184, 8.065], [5.578, 6.246, 11.36], [8.938, 7.068, 8.722], [7.246, 3.088, 6.372], [4.482, 1.883, 6.476], [7.182, 4.684, 6.654], [8.027, 3.437, 12.29], [4.685, 0.048, 9.817], [0.291, 10.341, 8.135], [3.583, 8.041, 6.019], [9.866, 8.601, 6.429], [5.073, 6.066, 6.583], [10.054, 2.414, 6.073], [10.369, 4.708, 11.951], [9.862, 2.509, 16.732], [4.42, 1.66, 9.628], [2.855, 1.782, 10.251], [5.875, 2.416, 5.792], [7.478, 7.368, 6.62], [3.532, 6.531, 6.623], [8.811, 2.454, 8.703], [5.146, 6.378, 9.845], [6.568, 6.095, 7.157], [9.049, 3.616, 9.783], [2.815, 8.856, 10.894], [2.32, 1.474, 11.742], [2.935, 6.519, 8.143], [3.858, 5.22, 9.832], [10.207, 0.818, 5.735], [3.209, 9.513, 6.606], [0.141, 3.407, 14.338], [-0.074, 10.036, 11.894], [0.908, 9.065, 12.748], [3.375, 8.558, 13.549], [8.916, 1.108, 9.602], [2.65, 5.409, 5.809], [6.499, 6.269, 8.778], [5.389, 2.489, 10.552], [4.184, 0.282, 6.231], [2.167, 3.931, 6.35], [1.122, 5.612, 9.975], [8.343, 9.506, 8.248], [10.048, 2.59, 7.683], [8.636, 7.029, 10.335], [2.217, 2.879, 12.589], [9.527, 10.202, 9.145], [8.1, 5.608, 10.886], [0.786, 3.398, 5.647], [1.714, 3.081, 14.102], [2.28, 8.303, 12.328], [10.22, 9.494, 10.392], [4.808, 7.92, 9.543], [0.624, 6.046, 11.443], [2.064, 4.099, 7.984], [3.85, 9.18, 9.64], [1.859, 6.706, 12.283], [1.741, 9.798, 6.011], [8.928, 4.239, 11.276], [8.673, 8.107, 7.453], [3.147, 9.31, 8.209], [10.021, 7.175, 11.197], [7.729, 7.998, 13.606], [7.655, 9.01, 12.321], [3.262, 2.797, 5.945], [2.335, 5.307, 9.055], [7.717, 8.252, 10.895], [6.172, 9.733, 12.458], [9.38, 3.201, 15.298], [8.903, 10.067, 12.478], [0.245, 10.005, 6.545], [3.699, 2.764, 24.052], [10.054, 8.073, 18.42], [9.762, 5.173, 17.995], [1.257, 2.763, 24.112], [8.455, 0.732, 16.576], [2.406, 4.513, 23.686], [8.906, 8.012, 22.098], [0.844, 9.668, 18.642], [-0.182, 6.262, 22.588], [8.947, 9.768, 24.048], [4.914, 6.398, 20.247], [4.729, 2.783, 20.276], [8.228, 2.11, 14.867], [2.141, 8.028, 18.327], [2.641, 4.289, 14.691], [8.946, 2.767, 24.05], [6.505, 2.765, 24.105], [2.405, 1.012, 23.685], [6.186, 1.015, 22.287], [2.144, 2.666, 20.454], [7.652, 4.514, 23.679], [0.485, 2.84, 18.532], [1.257, 9.761, 24.111], [-0.18, 2.764, 22.582], [8.909, 1.021, 22.094], [8.667, 0.799, 20.049], [3.221, 1.071, 20.07], [7.56, 6.732, 18.885], [8.514, 4.524, 15.604], [1.363, 4.474, 19.108], [2.406, 8.011, 23.688], [1.663, 1.126, 18.514], [5.602, 6.239, 18.275], [5.068, 6.265, 22.578], [6.182, 4.515, 22.288], [7.653, 8.014, 23.68], [6.719, 4.515, 17.851], [5.966, 10.029, 18.762], [3.658, 1.015, 22.1], [8.755, 9.844, 15.275], [6.506, 6.265, 24.103], [3.699, 9.767, 24.057], [8.794, 7.876, 19.975], [3.657, 8.019, 22.101], [0.833, 6.386, 18.759], [7.655, 1.015, 23.677], [0.934, 1.014, 22.296], [-0.179, 9.762, 22.581], [4.356, 6.118, 16.513], [3.105, 4.417, 20.149], [4.612, 2.914, 16.337], [5.068, 2.764, 22.579], [2.21, 3.024, 17.164], [1.762, 5.84, 16.852], [9.845, 2.449, 20.12], [0.932, 4.515, 22.3], [1.259, 6.262, 24.118], [3.702, 6.265, 24.054], [10.053, 9.748, 20.444], [6.507, 9.765, 24.106], [10.152, 6.468, 20.463], [4.766, 9.841, 20.44], [8.904, 4.52, 22.095], [3.655, 4.518, 22.098], [8.947, 6.264, 24.059], [7.482, 9.5, 19.936], [0.934, 8.009, 22.299], [3.487, 8.058, 19.972], [5.068, 9.765, 22.582], [5.618, 2.841, 18.306], [5.626, 8.888, 14.938], [6.184, 8.016, 22.289], [4.303, 0.979, 18.223], [1.996, 1.722, 14.962], [2.235, 9.755, 20.152], [0.782, 0.923, 11.813], [1.768, 10.012, 16.715], [9.017, 7.205, 16.017], [2.771, 1.137, 16.589], [6.879, 1.404, 19.274], [4.16, 4.504, 18.388], [7.509, 8.389, 15.458], [3.122, 4.662, 16.484], [3.396, 0.529, 12.569], [4.809, 8.29, 18.286], [4.748, 10.131, 13.626], [7.092, 9.7, 17.108], [5.934, 4.249, 14.354], [2.361, 6.374, 20.214], [6.672, 6.934, 16.563], [3.41, 8.241, 16.088], [3.978, 0.094, 15.543], [5.565, 1.414, 13.923], [6.196, 2.659, 15.106], [8.314, 5.787, 17.016], [5.869, 4.136, 11.964], [9.576, 0.409, 18.218], [6.798, 1.914, 16.872]]}, "notes_on_the_results": {"known_limit": "Where our DFT code holds a lanthanide's 4f shell in the core, it uses pslibrary's PAW files with an added f projector. That projector was set by agreement with VASP, so a repeat in VASP isn't wholly independent. "}, "run_times": ["melt and quench of 2 cells with the learned potential PET-MAD, 64 runs (170 atoms): 3,091 to 5,997 s each on 4 vCPUs (AMD EPYC, Intel Xeon).", "r²SCAN relaxation in our DFT code, 128 runs (170 atoms): 136 to 836 s each on 16 vCPUs (AMD EPYC, Intel Xeon).", "HSE06 single point in our DFT code, 4 runs (170 atoms): 491 to 578 s each on 16 vCPUs (AMD EPYC)."]}